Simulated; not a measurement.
{"material": "TiN on H-terminated diamond(001)", "family": "contacts to diamond", "design": {"semiconductor": "diamond", "face": "(001)", "contact": "TiN", "termination": "H"}, "name": "TiN on H-terminated diamond(001)", "semiconductor": "diamond", "semiconductor_face": "(001)", "contact": "TiN", "contact_structure": "rock salt", "contact_space_group": "Fm-3m", "spin": "none, so any magnetic order is left out", "terminating_element": "H", "segregated_element": null, "method": "Periodic cells of alternating semiconductor and contact, each with two interfaces and its own orientation of the contact, which takes the strain. The learned potential PET-MAD chose each cell's endings and arrangement. Our DFT code then relaxed all but the semiconductor's middle in r²SCAN (PAW, 480 eV). A barrier joins r²SCAN's Fermi level to the bulk's HSE06 band edges through the electrostatic potential in that middle, with spin–orbit coupling in the valence edge. It and the interface energy are means of the cell's two interfaces. The interface energy is against the bulk semiconductor and the strained contact, whose strain energy is the learned potential's, at the chemical potentials given, which are in the middle of any range that is left free, and against the pure element for any added atoms. That with no reservoir has each cell at the potentials that favour it least, of those that the two crystals allow. A relaxation has settled once its forces are under 0.12 eV/Å and the next step promises under 0.03 eV, or once they are under 0.35 eV/Å and two steps have gained under 0.03 eV.", "check_against_measurements": {"summary": "This method failed its comparison with measurements on such contacts. Against published hole barriers of 38 contacts on bare or terminated diamond, it was 0.62 eV off (root mean square), and 0.31 eV too high on average. The difference between two contacts or terminations was 0.66 eV off, which ties with the 0.67 eV of predicting none. Compounds and interface energies are unchecked. That comparison came before terminated faces were made to keep their order, and a rerun of most of those cases was no better. The calculated gap is 5.30 eV, against a measured 5.47 (as quoted by Baumann and Nemanich, Journal of Applied Physics 83, 2072, 1998). So these values are this method's, and aren't known to be a real contact's.", "properties": {}}, "notes": ["with one cell, the barrier is that of the arrangement found, and another search could give a different one", "every interface is clean and at 0 K; the search lets the outer 3 to 4 Å of each crystal mix, which for a reactive metal can take up most or all of the contact, as that may be only 11 Å thick", "the search is short and can miss the lowest arrangement, and the barriers have no image lowering or band bending", "the k-mesh is shifted to leave out the zone's centre, so states at a band's very edge aren't sampled; a negative barrier means that the Fermi level lies in the band, and its size is rough", "VASP supplied the band edges' small steps from the k-mesh to the true extrema, and the spin–orbit shift", "each face has one terminating atom for each of its outer atoms, and the search favoured arrangements that keep that layer on it under the contact"], "electron_barrier_eV": 4.33, "hole_barrier_eV": 0.96, "hse06_band_gap_eV": 5.3, "interface_energy_J_per_m2": 2.73, "interface_energy_with_no_reservoir_J_per_m2": 3.55, "values_are": "means over the cells", "cells_without_a_result": 0, "barrier_standard_error_eV": 0.14, "barrier_standard_error_is": "from the 0.14 eV by which such a contact's cells usually scatter", "chemical_potentials_against_the_elements_eV": {"C": 0.0, "Ti": -1.95, "N": -1.95}, "cells": [{"contact_face": "(110)", "contact_strains_percent": [3.0, -2.9], "area_angstrom2": 38.0, "formula": "C132H12N27Ti25", "electron_barrier_eV": 4.33, "hole_barrier_eV": 0.96, "interface_energy_J_per_m2": 2.73, "k_mesh": [6, 4, 1], "largest_force_eV_per_angstrom": 0.296, "relaxation_settled": true, "thickest_mixed_layer_angstrom": 0.0, "contact_atoms": 52, "contact_atoms_over_3.6_angstrom_from_the_semiconductors": 44, "structure_from_the_learned_potential": {"lattice_angstrom": [[5.035, 0.0, 0.0], [0.0, 7.553, 0.0], [0.008, 1.21, 36.92]], "species": ["Ti", "Ti", "N", "N", "N", "Ti", "N", "N", "Ti", "N", "Ti", "Ti", "Ti", "Ti", "N", "N", "N", "H", "H", "H", "H", "H", "H", "C", "C", "C", "C", "C", "C", "C", "C", "C", "C", "C", "C", "C", "C", "C", "C", "C", "C", "C", "C", "C", "C", "C", "C", "C", "C", "C", "C", "C", "C", "C", "C", "C", "C", "C", "C", "C", "C", "C", "C", "C", "C", "C", "C", "C", "C", "C", "C", "C", "C", "C", "C", "C", "C", "C", "C", "C", "C", "C", "C", "C", "C", "C", "C", "C", "C", "C", "C", "C", "C", "C", "C", "C", "C", "C", "C", "C", "C", "C", "C", "C", "C", "C", "C", "C", "C", "C", "C", "C", "C", "C", "C", "C", "C", "C", "C", "C", "C", "C", "C", "C", "C", "C", "C", "C", "C", "C", "C", "C", "C", "C", "C", "C", "C", "C", "C", "C", "C", "C", "C", "C", "C", "C", "C", "C", "C", "C", "C", "C", "C", "C", "C", "H", "H", "H", "H", "H", "H", "N", "N", "N", "Ti", "Ti", "Ti", "Ti", "Ti", "N", "N", "N", "Ti", "N", "N", "N", "Ti", "Ti", "N", "N", "N", "Ti", "Ti", "Ti", "N", "N", "N", "Ti", "Ti", "Ti", "N", "N", "N", "Ti", "Ti", "Ti"], "cartesian_positions_angstrom": [[0.814, 1.304, -15.085], [4.181, 3.784, -15.086], [2.499, 2.544, -15.038], [4.182, 7.556, -14.996], [0.815, 5.084, -14.997], [2.499, 6.321, -14.944], [1.669, 0.066, -13.523], [3.328, 5.023, -13.526], [1.602, 3.876, -13.442], [5.017, 2.544, -13.51], [3.393, 1.217, -13.442], [5.018, 6.327, -13.273], [4.071, 3.816, -12.257], [0.928, 1.277, -12.255], [4.398, 0.183, -12.115], [0.601, 4.906, -12.115], [2.499, 2.544, -12.097], [1.238, 6.284, -9.842], [3.79, 1.258, -9.822], [3.808, 6.311, -9.835], [1.249, 3.774, -9.82], [1.276, 1.273, -9.812], [3.759, 3.768, -9.814], [4.233, 6.297, -8.83], [0.814, 6.297, -8.836], [4.227, 1.261, -8.823], [0.811, 3.779, -8.822], [0.809, 1.261, -8.812], [4.232, 3.78, -8.817], [3.874, 2.521, -8.015], [1.169, 2.522, -8.011], [3.872, 5.041, -8.017], [3.875, -0.002, -8.015], [1.168, 5.043, -8.019], [1.166, -0.003, -8.014], [2.519, 5.038, -7.21], [2.52, 7.556, -7.207], [2.523, 2.519, -7.206], [5.037, 2.523, -7.026], [0.001, -0.0, -7.024], [5.04, 5.035, -7.03], [2.519, 1.26, -6.28], [2.52, 6.295, -6.283], [2.519, 3.781, -6.282], [0.0, 1.261, -6.175], [5.038, 6.292, -6.176], [5.039, 3.781, -6.171], [1.274, 1.258, -5.339], [1.277, 6.295, -5.34], [3.762, 1.26, -5.337], [3.762, 3.777, -5.336], [3.764, 6.296, -5.339], [1.278, 3.776, -5.337], [3.763, 5.038, -4.448], [3.764, 7.555, -4.449], [3.764, 2.517, -4.448], [1.273, -0.0, -4.449], [1.272, 5.036, -4.45], [1.272, 2.517, -4.45], [2.518, 0.0, -3.561], [2.518, 2.518, -3.561], [2.518, 5.036, -3.561], [0.0, 0.0, -3.561], [0.0, 2.518, -3.561], [0.0, 5.036, -3.561], [2.518, 1.259, -2.67], [2.518, 3.777, -2.67], [2.518, 6.294, -2.67], [0.0, 1.259, -2.67], [0.0, 3.777, -2.67], [5.036, 6.294, -2.67], [3.777, 6.294, -1.78], [3.777, 1.259, -1.78], [3.777, 3.777, -1.78], [1.259, 6.294, -1.78], [1.259, 1.259, -1.78], [1.259, 3.777, -1.78], [3.777, 7.553, -0.89], [3.777, 2.518, -0.89], [3.777, 5.036, -0.89], [1.259, 7.553, -0.89], [1.259, 2.518, -0.89], [1.259, 5.036, -0.89], [0.0, 5.036, 0.0], [0.0, 0.0, 0.0], [0.0, 2.518, 0.0], [2.518, 5.036, 0.0], [2.518, 0.0, 0.0], [2.518, 2.518, 0.0], [0.0, 6.294, 0.89], [0.0, 1.259, 0.89], [0.0, 3.777, 0.89], [2.518, 6.294, 0.89], [2.518, 1.259, 0.89], [2.518, 3.777, 0.89], [1.259, 3.777, 1.78], [1.259, 6.294, 1.78], [1.259, 1.259, 1.78], [3.777, 3.777, 1.78], [3.777, 6.294, 1.78], [3.777, 1.259, 1.78], [1.259, 5.036, 2.67], [1.259, 7.553, 2.67], [1.259, 2.518, 2.67], [3.777, 5.036, 2.67], [3.777, 7.553, 2.67], [3.777, 2.518, 2.67], [2.518, 2.518, 3.561], [2.518, 5.036, 3.561], [2.518, 0.0, 3.561], [5.036, 2.518, 3.561], [5.036, 5.036, 3.561], [5.036, 0.0, 3.561], [2.513, 1.259, 4.443], [2.514, 3.776, 4.44], [2.512, 6.295, 4.441], [-0.003, 3.777, 4.456], [-0.003, 6.294, 4.455], [5.033, 1.26, 4.453], [1.269, 1.259, 5.337], [3.756, 3.778, 5.334], [1.272, 3.771, 5.338], [1.27, 6.291, 5.338], [3.759, 1.256, 5.336], [3.757, 6.291, 5.334], [1.269, -0.0, 6.223], [1.271, 5.031, 6.228], [3.762, 2.517, 6.222], [3.759, 5.035, 6.224], [3.758, -0.004, 6.224], [1.268, 2.514, 6.228], [5.031, 2.51, 7.066], [5.03, 5.036, 7.064], [-0.003, 7.548, 7.061], [2.518, 5.03, 7.168], [2.517, 2.509, 7.164], [2.512, 7.547, 7.164], [5.036, 3.774, 7.908], [5.035, 6.294, 7.918], [5.037, 1.251, 7.916], [2.516, 3.768, 8.088], [2.52, 1.251, 8.092], [2.516, 6.291, 8.092], [3.87, 3.77, 8.896], [3.867, 6.289, 8.906], [1.164, 3.769, 8.898], [1.164, 6.288, 8.902], [3.872, 1.251, 8.902], [1.167, 1.247, 8.905], [4.229, 5.026, 9.706], [0.807, 2.509, 9.705], [0.811, 5.027, 9.711], [4.223, -0.006, 9.72], [4.224, 2.512, 9.711], [0.804, 7.544, 9.716], [3.758, 5.02, 10.706], [1.274, 2.521, 10.706], [1.239, 5.03, 10.714], [3.802, 0.001, 10.727], [3.793, 2.508, 10.712], [1.222, 7.541, 10.724], [2.503, 3.752, 12.998], [0.606, 6.115, 13.014], [4.399, 1.39, 13.016], [0.929, 2.486, 13.156], [4.076, 5.022, 13.157], [5.022, 7.532, 14.171], [3.396, 2.426, 14.341], [1.606, 5.082, 14.341], [5.021, 3.751, 14.41], [3.333, 6.229, 14.426], [1.671, 1.277, 14.426], [2.504, 7.529, 15.847], [0.821, 6.292, 15.897], [4.186, 1.212, 15.896], [2.504, 3.752, 15.939], [4.186, 4.995, 15.986], [0.82, 2.512, 15.988], [3.336, 6.282, 17.405], [5.021, 3.752, 17.446], [1.673, 1.222, 17.404], [1.666, 5.014, 17.427], [3.34, 2.493, 17.428], [5.021, 7.53, 17.399], [0.824, 6.282, 18.91], [2.505, 3.752, 18.91], [4.187, 1.222, 18.91], [4.185, 5.017, 18.91], [0.822, 2.491, 18.91], [2.504, 7.53, 18.911], [3.337, 6.282, 20.417], [5.023, 3.752, 20.375], [1.674, 1.223, 20.417], [1.668, 5.014, 20.395], [3.342, 2.492, 20.396], [5.022, 7.53, 20.423]]}, "structure_relaxed_in_r2scan": {"lattice_angstrom": [[5.035, 0.0, 0.0], [0.0, 7.553, 0.0], [0.003, 1.209, 36.919]], "species": ["Ti", "Ti", "N", "N", "N", "Ti", "N", "N", "Ti", "N", "Ti", "Ti", "Ti", "Ti", "N", "N", "N", "H", "H", "H", "H", "H", "H", "C", "C", "C", "C", "C", "C", "C", "C", "C", "C", "C", "C", "C", "C", "C", "C", "C", "C", "C", "C", "C", "C", "C", "C", "C", "C", "C", "C", "C", "C", "C", "C", "C", "C", "C", "C", "C", "C", "C", "C", "C", "C", "C", "C", "C", "C", "C", "C", "C", "C", "C", "C", "C", "C", "C", "C", "C", "C", "C", "C", "C", "C", "C", "C", "C", "C", "C", "C", "C", "C", "C", "C", "C", "C", "C", "C", "C", "C", "C", "C", "C", "C", "C", "C", "C", "C", "C", "C", "C", "C", "C", "C", "C", "C", "C", "C", "C", "C", "C", "C", "C", "C", "C", "C", "C", "C", "C", "C", "C", "C", "C", "C", "C", "C", "C", "C", "C", "C", "C", "C", "C", "C", "C", "C", "C", "C", "C", "C", "C", "C", "C", "C", "H", "H", "H", "H", "H", "H", "N", "N", "N", "Ti", "Ti", "Ti", "Ti", "Ti", "N", "N", "N", "Ti", "N", "N", "N", "Ti", "Ti", "N", "N", "N", "Ti", "Ti", "Ti", "N", "N", "N", "Ti", "Ti", "Ti", "N", "N", "N", "Ti", "Ti", "Ti"], "cartesian_positions_angstrom": [[0.806, 1.316, -15.064], [4.2, 3.771, -15.064], [2.503, 2.543, -15.062], [4.183, 7.568, -15.006], [0.822, 5.072, -15.007], [2.503, 6.32, -14.942], [1.666, 0.074, -13.54], [3.34, 5.013, -13.54], [1.593, 3.877, -13.428], [5.02, 2.543, -13.522], [3.412, 1.21, -13.428], [5.02, 6.32, -13.286], [4.072, 3.804, -12.26], [0.933, 1.282, -12.26], [4.389, 0.156, -12.136], [0.616, 4.93, -12.136], [2.502, 2.544, -12.13], [1.226, 6.286, -9.861], [3.804, 1.256, -9.843], [3.825, 6.303, -9.853], [1.23, 3.787, -9.857], [1.282, 1.265, -9.826], [3.761, 3.771, -9.828], [4.234, 6.296, -8.84], [0.816, 6.291, -8.848], [4.225, 1.257, -8.834], [0.816, 3.779, -8.846], [0.811, 1.26, -8.825], [4.229, 3.781, -8.828], [3.866, 2.518, -8.026], [1.172, 2.525, -8.026], [3.866, 5.041, -8.025], [3.864, -0.003, -8.025], [1.171, 5.034, -8.028], [1.169, -0.008, -8.03], [2.518, 5.035, -7.218], [2.517, 7.556, -7.221], [2.518, 2.517, -7.218], [5.035, 2.518, -7.031], [-0.003, 0.0, -7.032], [5.038, 5.035, -7.033], [2.518, 1.258, -6.288], [2.519, 6.297, -6.294], [2.519, 3.774, -6.292], [-0.003, 1.259, -6.18], [5.035, 6.294, -6.18], [5.035, 3.777, -6.181], [1.27, 1.257, -5.343], [1.273, 6.294, -5.346], [3.765, 1.258, -5.339], [3.764, 3.778, -5.345], [3.764, 6.294, -5.343], [1.271, 3.778, -5.344], [3.764, 5.034, -4.454], [3.761, 7.551, -4.453], [3.763, 2.521, -4.454], [1.273, -0.002, -4.454], [1.274, 5.037, -4.454], [1.273, 2.517, -4.454], [2.518, 0.0, -3.561], [2.518, 2.518, -3.561], [2.518, 5.036, -3.561], [0.0, 0.0, -3.561], [0.0, 2.518, -3.561], [0.0, 5.036, -3.561], [2.518, 1.259, -2.67], [2.518, 3.777, -2.67], [2.518, 6.294, -2.67], [0.0, 1.259, -2.67], [0.0, 3.777, -2.67], [5.036, 6.294, -2.67], [3.777, 6.294, -1.78], [3.777, 1.259, -1.78], [3.777, 3.777, -1.78], [1.259, 6.294, -1.78], [1.259, 1.259, -1.78], [1.259, 3.777, -1.78], [3.777, 7.553, -0.89], [3.777, 2.518, -0.89], [3.777, 5.036, -0.89], [1.259, 7.553, -0.89], [1.259, 2.518, -0.89], [1.259, 5.036, -0.89], [0.0, 5.036, 0.0], [0.0, 0.0, 0.0], [0.0, 2.518, 0.0], [2.518, 5.036, 0.0], [2.518, 0.0, 0.0], [2.518, 2.518, 0.0], [0.0, 6.294, 0.89], [0.0, 1.259, 0.89], [0.0, 3.777, 0.89], [2.518, 6.294, 0.89], [2.518, 1.259, 0.89], [2.518, 3.777, 0.89], [1.259, 3.777, 1.78], [1.259, 6.294, 1.78], [1.259, 1.259, 1.78], [3.777, 3.777, 1.78], [3.777, 6.294, 1.78], [3.777, 1.259, 1.78], [1.259, 5.036, 2.67], [1.259, 7.553, 2.67], [1.259, 2.518, 2.67], [3.777, 5.036, 2.67], [3.777, 7.553, 2.67], [3.777, 2.518, 2.67], [2.518, 2.518, 3.561], [2.518, 5.036, 3.561], [2.518, 0.0, 3.561], [5.036, 2.518, 3.561], [5.036, 5.036, 3.561], [5.036, 0.0, 3.561], [2.518, 1.259, 4.444], [2.517, 3.776, 4.444], [2.518, 6.294, 4.444], [0.001, 3.777, 4.459], [-0.001, 6.294, 4.46], [5.034, 1.258, 4.461], [1.276, 1.259, 5.343], [3.759, 3.78, 5.34], [1.276, 3.779, 5.344], [1.275, 6.296, 5.343], [3.759, 1.261, 5.345], [3.758, 6.296, 5.343], [1.272, 0.002, 6.234], [1.276, 5.036, 6.232], [3.764, 2.522, 6.23], [3.764, 5.036, 6.232], [3.763, 0.0, 6.233], [1.273, 2.518, 6.232], [5.035, 2.517, 7.068], [5.038, 5.034, 7.068], [0.0, 7.553, 7.072], [2.52, 5.036, 7.183], [2.519, 2.516, 7.182], [2.518, 7.553, 7.183], [5.038, 3.775, 7.92], [5.038, 6.292, 7.922], [5.036, 1.26, 7.923], [2.521, 3.775, 8.11], [2.511, 1.259, 8.114], [2.518, 6.294, 8.111], [3.87, 3.777, 8.916], [3.866, 6.298, 8.916], [1.172, 3.778, 8.915], [1.164, 6.292, 8.916], [3.864, 1.256, 8.916], [1.165, 1.252, 8.923], [4.229, 5.038, 9.718], [0.812, 2.518, 9.723], [0.812, 5.031, 9.731], [4.227, 0.001, 9.732], [4.225, 2.518, 9.726], [0.809, 7.549, 9.736], [3.769, 5.034, 10.722], [1.282, 2.528, 10.722], [1.236, 5.042, 10.736], [3.816, 0.013, 10.744], [3.8, 2.51, 10.732], [1.224, 7.528, 10.748], [2.506, 3.753, 13.025], [0.62, 6.14, 13.028], [4.392, 1.366, 13.028], [0.936, 2.492, 13.153], [4.075, 5.014, 13.154], [5.023, 7.53, 14.178], [3.414, 2.42, 14.321], [1.596, 5.086, 14.321], [5.023, 3.753, 14.416], [3.342, 6.222, 14.434], [1.668, 1.283, 14.433], [2.506, 7.529, 15.836], [0.825, 6.282, 15.9], [4.186, 1.223, 15.9], [2.506, 3.752, 15.956], [4.202, 4.98, 15.958], [0.809, 2.525, 15.958], [3.34, 6.283, 17.405], [5.023, 3.752, 17.453], [1.671, 1.221, 17.405], [1.686, 5.016, 17.434], [3.325, 2.488, 17.434], [5.023, 7.529, 17.399], [0.826, 6.286, 18.906], [2.505, 3.752, 18.906], [4.185, 1.219, 18.906], [4.182, 5.011, 18.906], [0.828, 2.494, 18.906], [2.505, 7.529, 18.906], [3.34, 6.283, 20.407], [5.023, 3.752, 20.36], [1.671, 1.221, 20.407], [1.686, 5.016, 20.378], [3.325, 2.488, 20.379], [5.023, 7.529, 20.414]]}}], "notes_on_the_results": {"notes": ["the search could add or remove atoms at the chemical potentials given, as if from a reservoir, and the interface energy includes what that gained; had the two crystals been their only source, with pure elements left over, the same cells would give 3.55 J/m², or less if those elements reacted in turn"]}, "run_times": ["structure search with the learned potential PET-MAD, 3 runs (171 to 232 atoms): 1,401 to 2,171 s each on 16 vCPUs (AMD EPYC).", "r²SCAN relaxation in our DFT code (196 atoms): 190 s on 16 vCPUs (AMD EPYC).", "r²SCAN single point in our DFT code (196 atoms): 335 s on 16 vCPUs (AMD EPYC)."]}